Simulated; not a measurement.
{"material": "amorphous SiO₂/largely crystalline HfO₂ with an oxide layer of 75% Ti and 25% In", "family": "dipole layers between amorphous silica and largely crystalline hafnia", "design": {"dopant": "In", "codopant": "Ti", "share": 75}, "added_cations_1e14_per_cm2": {"In": 1.81, "Ti": 5.44}, "method": "Learned potentials made this structure. NEP89 quenched the two films, and PET-MAD relaxed them, and then, with every mass set to 25 u, melted the middle of the stack at 5000 K, held it at 3200 K for 4.5 ps, cooled it to 1400 K in 9 ps and then to 100 K, and relaxed it. r²SCAN at 500 eV (PAW, Γ point, dipole correction) then relaxed it for up to 12 steps, towards 0.12 eV/Å. Atoms tagged 0 stayed where the potentials put them, and those tagged 2 moved as one body. The undoped stacks' and crystalline oxides' values were calculated beforehand in the DFT code, with the same PAW files. A threshold shift is the vacuum step of a blank, which is the same stack with a layer of HfO₂, less this stack's.", "check_against_measurements": "This method missed its check: for six elements, differences between mean shifts were 0.32 V off, where 0.25 was allowed and predicting no change gives 0.44. That supports a large change's direction, and not its size. The other quantities are unchecked. No measured shift was compared for In. Measured with Ti alone, in other stacks: about +0.25 V for 1 nm of its oxide (Maeng et al., Applied Physics Letters 96, 082905, 2010).", "limits": "There is no silicon channel, gate metal or fixed charge, and the layer was put at the interface by hand. The potentials have no explicit long-range electrostatics. PET-MAD's energies favour large dipoles more than r²SCAN's do, so it probably exaggerates differences between layers. The slab's free faces can set its gap. The melt's height is fixed by an assumed volume for each oxide, which the added thickness mostly repeats.", "note": "This is one small glass. Its step scatters from glass to glass by 0.6 to 1.2 V, depending on the layer, so only the mean of many is a prediction. A state's shares are as the DFT code divides it among the atoms, and another division would give other shares.", "zero_of_the_shifts": "The blank only adds HfO₂ to HfO₂, which should shift nothing, yet its vacuum step lies 0.26 ± 0.05 V from that of the stack with no layer, for an unknown cause. So the zero of these shifts is unsure by about that much, and those from the blank were mostly more negative than the measured ones. This layer's mean shift is negative from the blank and positive from the stack with no layer, so the calculation doesn't show which way it moves a threshold.", "threshold_shift_of_all_cells_V": {"mean": -0.133, "standard_error": 0.06, "cells": 127, "mean_from_the_stack_with_no_layer": 0.128}, "r2SCAN": {"vacuum_step_hafnia_less_silica_eV": -1.309, "slab_gap_eV": 3.474, "highest_filled_state_shares": {"O": 0.95, "Si": 0.0, "Hf": 0.05, "Ti": 0.0, "In": 0.0}, "lowest_empty_state_shares": {"O": 0.24, "Si": 0.0, "Hf": 0.03, "Ti": 0.68, "In": 0.05}, "threshold_shift_V": 0.311, "largest_force_left_eV_per_angstrom": 0.733, "dopants": {"In": {"effective_coordination_number": 4.47, "oxygen_bond_angstrom": 2.113, "share_of_its_oxygens_on_Si": 0.22, "share_of_its_oxygens_on_Hf": 0.33}, "Ti": {"effective_coordination_number": 4.07, "oxygen_bond_angstrom": 1.841, "share_of_its_oxygens_on_Si": 0.3, "share_of_its_oxygens_on_Hf": 0.43}}, "Si_O_Si_bridges": 44, "oxygens_on_one_Si": 8, "O_O_bonds": 0}, "structure_from_the_learned_potentials": {"cell_angstrom": [10.5, 10.5, 29.0], "elements": "O O Si Si Si Si O Si O O O Si O O O O O O O O Si Si Si Si O O O O O O O Si O O O O O O Si O Si O O O Si Si Si Si O O Si Si Si O O O Si O O O O O O Si Si Si O O O O O O Hf O O O Hf O Hf O O Hf Hf O Hf O O O O Hf O Hf Hf O O O O O O O O O O O O O O O O Hf O O Hf Hf O Hf O O O O Hf Hf Hf O Hf Hf Hf Hf O O O O O O Hf O O O O Hf Hf O O Hf O Ti O O In O Ti O In O O O Ti O O Ti Ti O O O Ti O O", "tags": "01000011111001110101001001000010001001101101101111101111101100010011000011211122222122212221112211222121211111121222211212121221121122211211212111111111111111111111111", "positions_angstrom": [[1.488, 1.186, 6.973], [3.806, 1.692, 9.704], [5.208, 3.607, 6.318], [2.001, 6.512, 8.538], [0.108, 1.765, 7.668], [2.524, 10.424, 6.748], [10.356, 2.473, 11.414], [6.959, 0.447, 15.173], [3.001, 3.91, 11.164], [3.176, 1.278, 12.1], [7.236, 1.996, 14.776], [10.142, 4.735, 7.968], [2.964, 9.984, 8.266], [9.434, 8.611, 10.465], [4.266, 9.79, 10.503], [6.59, 7.525, 15.061], [0.076, 7.246, 5.174], [0.312, 0.139, 18.053], [6.92, 10.474, 6.186], [5.273, 0.014, 12.786], [5.449, 0.636, 6.52], [6.545, 5.991, 6.459], [3.322, 5.531, 10.95], [3.738, 6.014, 6.182], [5.057, 3.62, 7.934], [7.639, 5.082, 15.086], [7.717, 6.801, 5.703], [5.443, 2.107, 5.841], [2.614, 6.814, 5.35], [1.752, 9.341, 5.816], [2.417, 6.61, 10.079], [5.653, 4.68, 8.997], [9.348, 0.839, 7.159], [1.266, 7.563, 7.542], [7.117, 9.733, 11.024], [9.539, 5.99, 7.147], [3.376, 6.123, 7.767], [3.075, 9.095, 12.732], [9.563, 3.875, 11.083], [9.103, 8.836, 6.289], [3.86, 10.295, 12.029], [0.59, 1.657, 9.174], [10.342, 3.314, 7.188], [7.46, 10.07, 13.813], [6.549, 3.842, 11.573], [9.23, 7.217, 6.103], [3.817, 2.468, 11.147], [6.522, 9.533, 12.512], [10.335, 4.937, 12.018], [9.439, 4.282, 9.469], [10.429, 1.15, 10.537], [4.172, 0.146, 9.145], [2.357, 7.648, 12.868], [4.67, 5.44, 10.051], [8.415, 6.808, 13.03], [1.026, 7.773, 11.939], [0.011, 8.972, 11.639], [7.96, 9.428, 8.383], [0.722, 10.378, 11.158], [8.942, 0.675, 10.105], [6.523, 4.466, 5.892], [3.907, 4.44, 5.754], [3.986, 0.092, 6.0], [8.319, 9.694, 9.953], [1.427, 7.761, 5.926], [8.323, 10.082, 6.957], [6.118, 5.073, 12.523], [3.233, 6.342, 12.382], [5.176, 6.732, 5.992], [1.083, 5.178, 8.578], [6.45, 5.825, 8.11], [5.37, 0.556, 8.139], [2.39, 9.491, 18.286], [7.411, 3.425, 18.13], [7.504, 4.181, 22.004], [0.599, 5.343, 18.27], [5.739, 9.534, 18.547], [9.327, 2.825, 19.716], [7.505, 7.962, 23.383], [0.51, 6.715, 21.801], [4.005, 4.187, 22.013], [5.755, 5.298, 22.287], [4.003, 7.965, 23.388], [9.257, 5.63, 20.191], [5.755, 0.053, 22.295], [0.505, 4.186, 22.013], [9.254, 1.416, 23.775], [5.854, 8.071, 19.919], [2.254, 1.421, 23.783], [4.004, 2.717, 23.407], [5.755, 1.418, 23.773], [9.419, 4.157, 18.136], [8.995, 9.7, 18.115], [6.019, 8.018, 12.535], [2.255, 9.113, 23.82], [2.255, 3.865, 23.826], [9.904, 8.608, 15.927], [9.817, 9.31, 13.047], [9.251, 3.861, 23.825], [0.508, 9.44, 22.003], [3.997, 1.468, 21.82], [9.399, 8.145, 19.383], [2.253, 6.671, 23.766], [9.226, 0.306, 20.089], [7.503, 1.463, 21.818], [2.25, 8.058, 19.894], [0.786, 2.707, 17.954], [5.684, 0.287, 20.214], [7.37, 0.404, 18.359], [7.619, 6.836, 19.592], [2.176, 2.78, 20.148], [3.993, 6.716, 21.802], [0.559, 6.89, 19.629], [0.507, 7.963, 23.388], [5.757, 9.109, 23.815], [2.255, 0.059, 22.301], [7.505, 9.436, 21.997], [4.086, 8.352, 18.118], [3.746, 2.918, 18.133], [4.003, 9.44, 22.003], [3.957, 1.646, 19.777], [0.505, 2.716, 23.407], [0.461, 1.511, 19.683], [9.256, 6.666, 23.755], [7.478, 1.857, 19.736], [9.255, 5.297, 22.287], [2.254, 5.303, 22.292], [4.032, 6.952, 19.669], [2.221, 0.245, 20.005], [5.758, 3.863, 23.826], [0.037, 0.792, 14.973], [3.745, 5.446, 18.33], [5.753, 6.669, 23.753], [0.506, 1.468, 21.82], [7.505, 2.714, 23.403], [8.424, 5.93, 17.852], [9.205, 3.286, 16.354], [9.254, 9.106, 23.813], [1.934, 7.538, 14.44], [5.432, 4.199, 18.263], [9.256, 0.053, 22.296], [7.335, 8.284, 17.813], [7.503, 6.71, 21.799], [2.196, 4.17, 18.715], [1.264, 7.832, 17.615], [6.745, 6.599, 13.418], [6.708, 3.983, 9.957], [5.344, 2.733, 11.698], [4.125, 1.61, 16.307], [5.896, 5.544, 19.979], [7.24, 6.688, 16.472], [5.573, 3.232, 16.406], [9.532, 5.287, 13.824], [2.202, 5.547, 20.24], [8.13, 3.552, 11.889], [2.32, 0.07, 16.518], [0.799, 7.369, 15.87], [5.556, 0.164, 15.881], [2.359, 2.494, 15.665], [7.414, 3.408, 15.916], [1.109, 1.45, 16.333], [5.656, 2.814, 19.856], [10.492, 5.848, 15.532], [8.213, 10.426, 16.099], [9.459, 9.911, 14.695], [5.914, 5.89, 17.198], [4.152, 0.362, 18.214]]}, "structure_after_r2SCAN": {"cell_angstrom": [10.5, 10.5, 29.0], "elements": "O O Si Si Si Si O Si O O O Si O O O O O O O O Si Si Si Si O O O O O O O Si O O O O O O Si O Si O O O Si Si Si Si O O Si Si Si O O O Si O O O O O O Si Si Si O O O O O O Hf O O O Hf O Hf O O Hf Hf O Hf O O O O Hf O Hf Hf O O O O O O O O O O O O O O O O Hf O O Hf Hf O Hf O O O O Hf Hf Hf O Hf Hf Hf Hf O O O O O O Hf O O O O Hf Hf O O Hf O Ti O O In O Ti O In O O O Ti O O Ti Ti O O O Ti O O", "tags": "01000011111001110101001001000010001001101101101111101111101100010011000011211122222122212221112211222121211111121222211212121221121122211211212111111111111111111111111", "positions_angstrom": [[1.488, 1.186, 6.973], [3.751, 1.665, 9.704], [5.208, 3.607, 6.318], [2.001, 6.512, 8.538], [0.108, 1.765, 7.668], [2.524, 10.424, 6.748], [10.371, 2.556, 11.402], [7.027, -0.09, 15.148], [3.045, 3.868, 11.186], [3.273, 1.207, 12.143], [7.243, 1.445, 14.702], [10.142, 4.735, 7.968], [2.964, 9.984, 8.266], [9.71, 8.644, 10.219], [4.296, 9.76, 10.485], [5.874, 6.647, 15.246], [0.076, 7.246, 5.174], [0.276, -0.58, 17.935], [6.92, 10.474, 6.186], [5.484, -0.064, 12.645], [5.449, 0.636, 6.52], [6.545, 5.991, 6.459], [3.353, 5.489, 10.949], [3.738, 6.014, 6.182], [5.057, 3.62, 7.934], [7.589, 4.505, 15.097], [7.717, 6.801, 5.703], [5.443, 2.107, 5.841], [2.614, 6.814, 5.35], [1.752, 9.341, 5.816], [2.434, 6.535, 10.076], [5.653, 4.68, 8.997], [9.348, 0.839, 7.159], [1.266, 7.563, 7.542], [7.268, 9.307, 10.99], [9.539, 5.99, 7.147], [3.376, 6.123, 7.767], [3.284, 9.057, 12.848], [9.52, 3.912, 11.012], [9.103, 8.836, 6.289], [3.992, 10.246, 12.037], [0.508, 1.614, 9.189], [10.342, 3.314, 7.188], [7.495, 9.554, 13.787], [6.547, 3.727, 11.52], [9.23, 7.217, 6.103], [3.823, 2.408, 11.154], [6.576, 9.266, 12.433], [10.113, 5.106, 11.906], [9.383, 4.289, 9.414], [10.374, 1.187, 10.589], [4.172, 0.146, 9.145], [2.485, 7.639, 12.848], [4.701, 5.422, 10.062], [8.148, 6.707, 13.71], [1.297, 7.911, 11.786], [0.142, 8.965, 11.522], [7.96, 9.428, 8.383], [0.702, 10.484, 11.287], [8.874, 0.639, 10.256], [6.523, 4.466, 5.892], [3.907, 4.44, 5.754], [3.986, 0.092, 6.0], [8.422, 9.612, 9.922], [1.427, 7.761, 5.926], [8.323, 10.082, 6.957], [6.08, 4.924, 12.484], [3.337, 6.315, 12.365], [5.176, 6.732, 5.992], [1.083, 5.178, 8.578], [6.45, 5.825, 8.11], [5.37, 0.556, 8.139], [2.358, 8.731, 18.156], [7.42, 2.794, 18.084], [7.443, 3.364, 21.859], [0.624, 4.619, 18.119], [5.696, 8.803, 18.398], [9.34, 2.064, 19.59], [7.444, 7.145, 23.238], [0.448, 5.899, 21.656], [3.943, 3.37, 21.868], [5.694, 4.481, 22.142], [3.942, 7.148, 23.244], [9.163, 4.8, 19.987], [5.694, -0.763, 22.15], [0.444, 3.369, 21.868], [9.193, 0.599, 23.63], [5.873, 7.28, 19.718], [2.192, 0.604, 23.638], [3.943, 1.9, 23.262], [5.694, 0.601, 23.628], [9.442, 3.479, 18.038], [8.968, 8.991, 18.045], [5.87, 7.843, 12.557], [2.194, 8.296, 23.675], [2.193, 3.049, 23.681], [9.868, 7.942, 15.782], [9.739, 8.927, 12.826], [9.19, 3.045, 23.68], [0.446, 8.623, 21.858], [3.936, 0.651, 21.675], [9.308, 7.361, 19.252], [2.192, 5.854, 23.621], [9.187, -0.458, 19.956], [7.442, 0.647, 21.673], [2.198, 7.276, 19.762], [0.779, 1.968, 17.817], [5.562, -0.546, 20.079], [7.322, -0.294, 18.275], [7.531, 5.995, 19.341], [2.14, 2.006, 20.011], [3.931, 5.899, 21.658], [0.517, 6.146, 19.479], [0.445, 7.146, 23.243], [5.696, 8.292, 23.67], [2.194, -0.758, 22.156], [7.444, 8.619, 21.852], [4.043, 7.613, 18.018], [3.758, 2.173, 18.052], [3.942, 8.624, 21.858], [3.923, 0.851, 19.648], [0.443, 1.9, 23.262], [0.449, 0.769, 19.55], [9.195, 5.849, 23.61], [7.503, 1.143, 19.639], [9.193, 4.48, 22.142], [2.193, 4.486, 22.147], [4.017, 6.174, 19.533], [2.198, -0.533, 19.862], [5.696, 3.046, 23.681], [0.06, 0.142, 14.822], [3.735, 4.705, 18.152], [5.692, 5.852, 23.608], [0.445, 0.651, 21.675], [7.443, 1.898, 23.258], [8.582, 5.302, 17.567], [9.196, 2.642, 16.255], [9.192, 8.29, 23.668], [1.944, 7.388, 14.349], [5.426, 3.457, 18.27], [9.195, -0.764, 22.151], [7.332, 7.661, 17.554], [7.442, 5.893, 21.654], [2.189, 3.414, 18.571], [1.194, 7.133, 17.492], [6.416, 6.405, 13.513], [6.722, 3.951, 9.926], [5.375, 2.613, 11.634], [4.185, 0.991, 16.209], [5.742, 4.723, 19.998], [7.146, 6.062, 16.417], [5.571, 2.663, 16.355], [9.282, 4.962, 13.764], [2.17, 4.761, 20.089], [8.124, 3.479, 11.868], [2.244, -0.723, 16.386], [0.83, 6.812, 15.696], [5.613, -0.441, 15.796], [2.404, 1.75, 15.56], [7.421, 2.826, 15.869], [1.132, 0.7, 16.212], [5.644, 2.007, 19.75], [10.677, 5.266, 15.214], [8.291, 9.877, 16.034], [9.47, 9.267, 14.574], [6.146, 5.344, 17.664], [4.123, -0.364, 18.023]]}, "run_times": ["melt and quench of 2 cells with the learned potential PET-MAD, 64 runs (167 atoms): 2,274 to 6,223 s each on 4 vCPUs (AMD EPYC, Intel Xeon).", "r²SCAN relaxation, 128 runs (167 atoms): 106 to 886 s each on 16 vCPUs (AMD EPYC, Intel Xeon).", "HSE06 single point, 4 runs (167 atoms): 436 to 831 s each on 16 vCPUs (AMD EPYC, Intel Xeon)."]}